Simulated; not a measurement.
{"formula": "ScGaAl", "space_group": "P-6m2", "property": "relaxed structure and formation energy", "method": {"name": "r²SCAN", "program": "dft", "known_error": "On alloys and other crystals with few anions or none in our tests, it missed measured formation enthalpies by 0.05 eV per atom and volumes by 1.5% on average. Its competing phases and elements may have used any of our builds. Put on one zero, their energies agreed within 0.13 meV per atom in nine of ten, but about one magnetic run in fifty ended in another state."}, "notes": ["A learned potential took the relaxation's first steps, and DFT finished it. No distortion of lower symmetry was looked for, except any that an order of spins or orbitals brings, so the crystal may be unstable against one.", "The hull is built from a list of measured and predicted phases of these elements, in the same method. Most of those were relaxed by a learned potential and then loosely by DFT, which in a few left the potential's cell as it was.", "In our tests the cohesive energies of 22 transition metals missed by 0.4 eV per atom on average, and a compound carries its elements' errors in proportion.", "The states at the Fermi level are averaged over about 0.1 eV.", "The formation energy is relative to hcp Sc (ferromagnetic in r²SCAN, unlike the real metal; the moments lower that metal by about 40 meV per Sc atom), α-Ga and fcc Al."], "values": {"formation_energy_eV_per_atom": -0.577, "energy_above_hull_meV_per_atom": 15, "cohesive_energy_eV_per_atom": 4.06, "band_gap_eV": 0.0, "states_at_fermi_level_per_eV_per_atom": 0.38, "unenhanced_sommerfeld_coefficient_mJ_per_K2_per_mol_of_atoms": 0.88, "density_g_per_cm3": 4.42, "volume_Å3_per_atom": 17.73, "magnetic_order": "none", "dimensions_of_bonding": 3, "is_polar": false, "nearest_neighbours_Å": {"Ga–Al": 2.51, "Sc–Al": 2.99}, "neighbours": {"Sc": "6 Al at 2.99 Å, 6 Ga at 2.99 Å and 2 Sc at 3.25 Å", "Ga": "3 Al at 2.51 Å, 6 Sc at 2.99 Å and 2 Ga at 3.25 Å", "Al": "3 Ga at 2.51 Å, 6 Sc at 2.99 Å and 2 Al at 3.25 Å"}, "lowest_mixture_of_other_formulas": [{"formula": "Sc2Ga2Al", "space_group": "P4/mbm", "share_of_atoms": 0.417, "formation_energy_eV_per_atom": -0.663, "structure_is_from": "Alexandria"}, {"formula": "ScAl3", "space_group": "Pm-3m", "share_of_atoms": 0.333, "formation_energy_eV_per_atom": -0.481, "structure_is_from": "the Materials Project"}, {"formula": "ScGa2", "space_group": "Imma", "share_of_atoms": 0.25, "formation_energy_eV_per_atom": -0.624, "structure_is_from": "the Materials Project"}], "energy_above_that_mixture_meV_per_atom": 15}, "structure": {"cell": {"a": 4.347, "c": 3.25}, "sites": [["Sc", "1a", 0, 0, 0], ["Ga", "1d", "1/3", "2/3", 0.5], ["Al", "1f", "2/3", "1/3", 0.5]], "relaxed_in": "r²SCAN", "before_relaxation": {"source": "a calculated one from the Alexandria database", "space_group": "P-6m2", "cell": {"a": 4.386, "c": 3.236}, "sites": [["Sc", "1a", 0, 0, 0], ["Ga", "1d", "1/3", "2/3", 0.5], ["Al", "1f", "2/3", "1/3", 0.5]]}}, "notes_on_the_results": {"notes": ["Another structure of this formula, one from Alexandria in space group Pnma, lies 11 meV per atom below the crystal. That structure has a formation energy of −0.589 eV per atom and 18.0 Å³ per atom, and is listed with 12 atoms in its primitive cell. On its own mesh of k-points, that structure's gap is zero in r²SCAN.", "No lower state came from starting with parallel spins."]}, "run_times": {"relaxation_and_ground_state": ["The learned potential PET-MAD, first guess at the structure, which DFT may not use (3 atoms): 12 s on 4 vCPUs (AMD EPYC).", "r²SCAN single point, 4 runs (3 atoms): from 5 s (704 k-points, light settings) to 8 s (704 k-points, spin-polarised, light settings) on 4 vCPUs (AMD EPYC), summing to 27 s.", "r²SCAN relaxation (3 atoms, 972 k-points, 5 steps): 11 s on 4 vCPUs (AMD EPYC).", "r²SCAN relaxation (3 atoms, 4,725 k-points, 5 steps): 10 s on 16 vCPUs (AMD EPYC).", "r²SCAN single point with band energies (3 atoms, 972 k-points, bands at 309 k-points): 8 s on 4 vCPUs (AMD EPYC).", "Together these used 6.5 vCPU-minutes."]}}